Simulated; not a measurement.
{"film": "amorphous InGaZnO₄ (cooled at 3 K/ps)", "defect": "one added F", "series": "Added F atoms in amorphous InGaZnO₄ (cooled at 3 K/ps), from site to site", "method": "Plane-wave PAW DFT in our DFT code, at the one k-point (¼, ¼, ¼) and at the film's own fixed lattice. r²SCAN found the structures, with the middle of a smooth cutoff at 330 eV in the searches and then at 540 eV. HSE06, DD-PBE0 and HISS are single points at those structures, at 510 eV. DD-PBE0 has 1/ε∞ = 0.275 of exact exchange, by the film's calculated ε∞, and HISS is a double range-separated hybrid. An even number of electrons was relaxed without spin, and then tested for a lower magnetic state in r²SCAN, but not in the hybrids. \"HSE06, relaxed\" is no single point, but has each structure converged again in HSE06. At each charge DFT relaxed starting structures about the site. Where a first round of those gave a form of the wanted sort, with an even number of electrons, a learned potential proposed more. The lowest form of that sort was taken, which needn't be the lowest in the cell. Where hops were searched, it then settled, step by step, into any lower minimum that it reaches with its charge kept, either over less than 0.2 eV or, if that minimum is no hop away, by a way no higher than its lowest hop. The film wasn't annealed about it. Only the ion F⁻ was searched, between the film's atoms or in the place of an O that it pushes out. The first starts lay within about 3.5 Å of the chosen O, and were followed wherever they relaxed to. A formation energy has the Fermi level at the same method's conduction edge, counts F from ½F₂ at rest, and has Kumagai and Oba's correction for a charge's images. The edges are from a 2×2×2 mesh through Γ. Electrons that spread over more than a quarter of the atoms are the band's, and give no value. Atoms' charges and spins, lengths and harmonic wavenumbers are r²SCAN's, the last with all but the defect's own atoms held. A free energy adds the ideal gases, those atoms' modes and an O₂'s spin states, less the chosen O's three modes for each O of the film that those atoms include or replace, and no other change in the film's vibrations or edges. To see whether the glass itself had relaxed, each of r²SCAN's forms was undone and relaxed, which can miss a gain. A form one hop away wasn't, and may include one. It's the end of a hop that was recorded, and others may end lower. In, Ga and Zn count as bonded to O, F or N within 2.65, 2.35 and 2.5 Å, and to Cl within 0.35 more. Two anions are bonded within 2.1 Å, or 2.3 with Cl. A metal's count of O leaves out an added O₂. Its bond to O is broken or made if it passes that length by 0.15 Å on both sides. Coordinates are in Å from the middle of the defect's anions, or from the O that has most of a lone hole, as are a form's distances to the chosen site and to other forms. The film's change leaves out any atom that is added or taken out, with its bonds.", "film's_making": "The film is modelled by 8 cubic, periodic and stoichiometric cells of 168 atoms, with no surface and no hydrogen of their own. A learned potential cooled each from a melt, at 3 K/ps from 1,900 to 700 K, at no pressure. r²SCAN relaxed the cells to zero pressure, though a cube keeps a shear stress of about 1 GPa, and aged them: it put a vacancy (neutral, and +2) or a proton at each O, or a hydride beside each metal atom, relaxed, undid that and relaxed again, and kept any form that was over 0.04 eV lower with no O–O or metal–metal bond. A wider search can still find lower ones. A sputtered or ALD film isn't made so, and its structure may differ.", "known_errors": "At 30 sites of ten such defects in three compositions, r²SCAN's search was repeated with up to twice the starts and other random shakes. Of their 55 forms, 51 kept their energy within 0.05 eV. The other four differed by 0.3 to 0.5 eV (20 to 35% of r²SCAN's mean gap), two each way, so a search can miss a lower form. In cells four times as large, relaxed again in r²SCAN at the lower cutoff and with no new search, 55 formation energies moved by 0.13 eV, and 39 levels by 0.12 (root mean squares; both about 9% of that gap). Those of charged added O, of two holes and of two trapped electrons moved by up to 0.5. At the same structures, 16 r²SCAN levels differed in VASP by 0.04 eV, and 47 formation energies by 0.08 (root mean squares; 3 and 6% of that gap).", "lab_check": "No energy or level of this defect in an amorphous film was compared with a measurement, so those and their trends with composition are unchecked. In crystals, the enthalpies of making ZnF₂ and GaF₃ from their metals' oxides and F₂, with O₂ given off, were compared with measured ones, at 298 K and with r²SCAN's harmonic modes. HSE06's were 2.5% off (0.05 eV for each F; a root mean square), within our bar of 0.2 eV, r²SCAN's and DD-PBE0's 3%, and HISS's 6%. HSE06's gap of amorphous InGaZnO₄ is 21% under measured ones, and DD-PBE0's and HISS's are 8 to 9% over.", "cell": {"atoms": "In24 Ga24 Zn24 O96", "side_Å": 12.85, "film's_density_g/cm³": 5.88}, "site": "cell 3, site 72, an O that was chosen at random, apart from its cell's others", "cell's_gap_eV": {"r²SCAN": 1.47, "HSE06": 2.58, "DD-PBE0": 3.52, "HISS": 3.5, "HSE06, relaxed": 2.67}, "calculated_static_permittivity_in_the_correction": 12.8, "charges": [{"charge": "−1", "starting_structures": "45", "it_is": "a fluoride ion", "its_anions": [{"atom": "F", "its_metals_(and_how_many_O_each_has)": "In at 2.12 Å (5 O), In at 2.22 Å (5 O)", "Bader_charge_e": -0.8}], "from_the_chosen_site_Å": 2.67, "film's_change": {"furthest_move": "O by 1.00 Å", "move_over_0.5_Å": "1 O", "bonds_broken": "1 In–O and 1 Ga–O"}, "atoms_within_3.5_Å_xyz": "F 0.00 0.00 0.00; In -0.53 1.44 1.47; In -1.07 -1.66 -1.01; Ga 2.17 1.24 -0.29; O -1.06 -2.04 1.07; O 1.25 1.38 -1.86; O 1.36 2.15 1.05; O 2.73 -0.56 -0.08; O -1.18 2.51 -0.48; O -2.04 -0.10 -1.98; O 0.98 -2.53 -0.94; In 0.96 -2.42 1.28; O 0.71 0.25 2.93; Zn -2.80 1.39 -1.04; O -2.22 0.85 2.46; Zn -0.18 2.66 -2.21", "its_own_atoms'_wavenumbers_cm⁻¹": [402, 295, 190], "formation_energy_eV": {"r²SCAN": -2.99, "HSE06": -3.05, "DD-PBE0": -3.54, "HISS": -3.97, "HSE06, relaxed": -3.08}, "of_which_the_images'_correction_in_r²SCAN_eV": 0.11, "to_add_for_a_free_energy_eV": {"against": "1 bar of F₂", "100 °C": 0.33, "250 °C": 0.45}}], "note_on_the_runs": "A run of rough relaxations has up to four, with the time of all and the steps of the longest.", "run_times": ["rough r²SCAN relaxations of a search, in our DFT code, 13 runs (168 to 169 atoms): 84 to 1,480 s each on 4 vCPUs (AMD EPYC, Intel Xeon).", "relaxations with a learned potential, and not DFT (169 atoms): 8 s on one shared H100.", "r²SCAN relaxation and single point, in our DFT code, 2 runs (168 to 169 atoms): 168 to 257 s each on 8 vCPUs (AMD EPYC).", "single points in HSE06, DD-PBE0, HISS, with the search for lower states, in our DFT code (169 atoms): 46 s on one H100.", "HSE06 relaxation and single point, in our DFT code (169 atoms): 31 s on one H100.", "r²SCAN force constants by finite differences, in our DFT code, 2 runs (168 to 169 atoms): 214 to 272 s each on 8 vCPUs (AMD EPYC).", "the molecule F₂ in each method, with its modes, in our DFT code (2 atoms): 213 s on 8 vCPUs (Intel Xeon).", "rough r²SCAN relaxations of a search, in our DFT code (168 atoms): 49 s on 8 vCPUs (AMD EPYC).", "single points in HSE06, DD-PBE0, HISS, with the search for lower states, in our DFT code (168 atoms): 37 s on one H200.", "HSE06 relaxation and single point, in our DFT code (168 atoms): 23 s on one H200.", "single points in r²SCAN, HSE06, DD-PBE0, HISS, with the search for lower states, in our DFT code (168 atoms): 117 s on one H200.", "single points in HSE06, with the search for lower states, in our DFT code (168 atoms): 40 s on one H200."]}